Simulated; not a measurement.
{"formula": "CrRhZnGa", "space_group": "F-43m", "property": "magnetic ground state among collinear orders", "method": {"name": "r²SCAN", "program": "dft", "known_error": "On metals of V to Ni other than oxides and halides in our tests, it told rightly whether a magnet has a net moment or is an antiferromagnet in 82 of 96, made strong magnets' net moments 14% too large on average, and gave moments to 13 of 22 that have no magnetic order. Its competing phases and elements may have used any of our builds. Put on one zero, their energies agreed within 0.13 meV per atom in nine of ten, but about one magnetic run in fifty ended in another state."}, "notes": ["The moments are spins alone, and a site's is that within a sphere whose radius is about 0.4 of its atom's shortest bond.", "Moments that are too large can reverse the polarisation's sign, as they do in iron.", "r²SCAN puts the magnetic metals Cr, Fe and Co too low in energy beside many of their compounds, so one that has been made can seem unstable, most of all where that element is among its competing phases.", "In our tests r²SCAN made most magnetic metals' net moments too large, a few by over half. A weak moment can be several times too large, and even a large one may not be real."], "caution": "Some of these results are doubtful; see the notes after them.", "structure": {"cell": {"a": 6.03}, "sites": [["Cr", "4a", 0, 0, 0], ["Rh", "4b", 0.5, 0.5, 0.5], ["Zn", "4c", 0.25, 0.25, 0.25], ["Ga", "4d", 0.75, 0.75, 0.75]], "relaxed_in": "r²SCAN", "starting_structure": "a calculated one from the Open Quantum Materials Database"}, "values": {"magnetic_order": "ferromagnetic", "kind_of_order_is_decided_in_this_method": true, "net_moment_μB_per_formula_unit": 3.31, "magnetisation_T": 0.7, "site_moments_μB": {"Cr": 3.21, "Ga": -0.06}, "spin_polarisation_at_fermi_level_percent": -15, "list_of_orders": [{"order": "parallel spins", "energy_meV_per_magnetic_atom": 0}, {"order": "spins opposed in 1/4 of the Cr–Cr pairs at 4.26 Å and half at 6.03 Å", "energy_meV_per_magnetic_atom": 25}, {"order": "spins opposed in half of the Cr–Cr pairs at 4.26 Å and all at 6.03 Å", "energy_meV_per_magnetic_atom": 29}, {"order": "spins opposed in 2/3 of the Cr–Cr pairs at 4.26 Å and 1/3 at 6.03 Å", "energy_meV_per_magnetic_atom": 210}]}, "ground_state": {"method": "r²SCAN", "program": "dft", "energy_above_hull_meV_per_atom": 35}, "notes_on_the_results": {"notes": ["By their coarse meshes of k-points, the list's energies can be several meV off.", "The polarisation is averaged over about 0.1 eV, and is negative since it favours the minority spin.", "This is the lowest state found from five collinear starts. The list's distances and energies, per Cr, are from rougher runs with fewer k-points, on the structure relaxed from parallel spins. With the two compared states relaxed and with the full k-points, the best other state of short period (spins opposed in half of the pairs at 4.26 Å and all at 6.03 Å) lies 28 meV per Cr higher. An order that turns over less often, as with two layers up and two down, or unevenly, as with one spin in four, lies closer to parallel spins, at +25 meV per Cr with the full k-points, but isn't counted as the best other state. The list leaves out further states, from +294 up."]}}